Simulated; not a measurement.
{"material": "amorphous Hf₅₅Ta₃₄Y₁₁ oxide", "nominal_atomic_percent": {"Hf": 17.66, "O": 67.9, "Ta": 10.91, "Y": 3.53}, "how_its_cells_were_made": "The learned potential PET-MAD-S 1.6 cooled 6 melts of about 98 atoms (starting temperature 4300 to 4500 K) at 95 to 99 K/ps, with its pressure corrected to DFT's, to 45% of their starting temperature, and then to 300 K in a few ps. VASP, in r²SCAN+rVV10 without spin, then relaxed each glass's atoms and volume at 0 K. Springs kept the hot anions from pairing. So fast a quench leaves more disorder than a real glass has, and the composition may really crystallise or unmix.", "cell": "Number 4 of 6. One cell's values scatter about the glass's.", "atoms_in_the_cell": {"Hf": 17, "O": 65, "Ta": 10, "Y": 4}, "structure": {"method": "A learned potential's quench, last relaxed in r²SCAN+rVV10 by our DFT code.", "cubic_cell_side_angstrom": 10.611, "positions_angstrom": {"Hf": [[10.55, 2.24, 9.75], [5.83, 5.69, 9.33], [3.18, 0.2, 6.01], [3.66, 4.28, 1.05], [8.46, 4.66, 0.59], [1.0, 6.62, 2.1], [8.81, 0.5, 4.96], [0.83, 5.48, 9.68], [10.23, 8.16, 7.95], [3.65, 7.55, 3.92], [2.95, 7.36, 7.72], [6.36, 6.05, 6.09], [3.02, 2.26, 9.13], [3.75, 1.64, 2.72], [6.24, 2.12, 9.71], [8.03, 3.71, 4.1], [8.75, 7.9, 0.5]], "O": [[1.56, 9.62, 5.79], [4.51, 3.53, 2.71], [0.87, 0.27, 2.24], [2.84, 5.84, 3.02], [0.18, 1.06, 4.66], [1.9, 2.7, 3.04], [9.96, 0.22, 10.01], [6.85, 1.91, 4.12], [8.28, 1.99, 9.31], [5.12, 0.4, 6.58], [10.12, 2.78, 1.09], [6.23, 8.72, 7.46], [6.76, 1.69, 0.96], [7.67, 4.11, 2.26], [10.5, 8.36, 1.33], [10.04, 5.81, 1.11], [4.95, 6.27, 4.66], [4.55, 8.08, 2.22], [4.76, 6.19, 7.48], [3.66, 9.3, 7.63], [2.76, 0.29, 4.0], [4.56, 0.97, 9.14], [8.35, 7.37, 2.61], [7.58, 9.55, 1.18], [9.49, 9.96, 7.0], [4.45, 3.78, 9.67], [9.75, 4.23, 9.54], [6.3, 2.7, 7.64], [3.81, 9.47, 10.38], [1.88, 4.31, 5.53], [8.69, 8.9, 9.19], [7.27, 5.62, 7.82], [4.86, 5.85, 0.63], [6.14, 4.05, 5.44], [10.1, 1.77, 7.84], [2.48, 1.67, 7.17], [9.79, 9.21, 4.28], [8.59, 2.5, 5.79], [1.77, 8.26, 3.35], [7.5, 6.35, 0.03], [2.47, 6.92, 5.72], [10.03, 6.94, 9.53], [7.26, 7.81, 5.4], [1.48, 3.61, 9.01], [6.78, 0.06, 9.12], [0.02, 6.33, 3.98], [1.65, 1.16, 9.96], [6.97, 4.04, 9.89], [9.94, 7.27, 6.16], [5.21, 0.3, 2.58], [1.14, 6.3, 7.72], [2.18, 7.73, 0.86], [1.8, 5.03, 0.82], [7.26, 9.95, 4.12], [5.42, 7.83, 9.63], [4.25, 2.13, 5.05], [4.51, 9.08, 5.06], [3.45, 2.25, 0.79], [7.35, 0.44, 6.4], [2.98, 6.49, 9.49], [8.87, 1.07, 2.94], [8.1, 5.59, 4.85], [1.35, 8.75, 8.64], [10.17, 4.56, 6.6], [10.03, 3.47, 3.84]], "Ta": [[8.89, 7.36, 4.32], [7.08, 0.36, 2.24], [6.04, 2.05, 5.88], [8.71, 0.16, 8.58], [1.02, 9.86, 3.98], [5.11, 9.66, 8.85], [0.15, 2.1, 2.72], [0.74, 5.83, 5.82], [6.23, 9.48, 5.74], [4.02, 7.66, 0.49]], "Y": [[3.82, 4.38, 4.56], [0.58, 2.64, 6.17], [8.42, 3.71, 7.78], [1.28, 9.7, 0.1]]}}, "density": {"method": "The volume that VASP's r²SCAN+rVV10 gave after the learned potential's quench.", "known_error": "It was 4% from the measured density (root mean square) in 45 oxide glasses and dense films.", "g_per_cm3": 8.67}, "thermal_conductivity": {"method": "Calculated by the harmonic theory of Allen and Feldman, in r²SCAN+rVV10 without spin, by our plane-wave PAW DFT code. That relaxed the cell's atoms again at its volume, to 0.003 eV/Å, and found its force constants by perturbation theory, at 500 eV and Γ. They were interpolated to 4×4×4 wavevectors, with the long-ranged forces of the Born charges. A mode's diffusivity sums its couplings to the others by the heat flux, and we gave that sum's delta function a Gaussian's standard deviation of 1.2 meV, which is four spacings of the lower half of the modes. The modes have Bose–Einstein statistics, and the structure is frozen at every temperature. Anharmonicity, the long free paths of sound waves, any electrons' heat and a film's interfaces are left out.", "known_error": "It usually reads low, and it failed its check on films. For about 55 bulk oxide glasses at room temperature, it gave a median 0.8 of the measured value, and 0.65 to 1.1 for eight in ten. About a quarter of those were measured as diffusivities, which we multiplied by our own heat capacities. For 19 oxide and nitride films the median was 0.8 too, but that range was 0.5 to 1.6, and it predicted the changes between one laboratory's films no better than assuming none. In–Zn and In–Ga–Zn oxides read 0.45 to 0.75, and no oxide of Hf or Zr could be checked. Other temperatures are nearly unchecked, and the cold values can be much lower still, as Si₃N₄'s was at 100 K.", "cautions": ["Some of these results are doubtful; see the notes after them."], "at_300_k_w_per_m_k": 0.803, "along_x_y_and_z_at_300_k_w_per_m_k": [0.802, 0.796, 0.811], "by_temperature_w_per_m_k": {"100 K": 0.4, "150 K": 0.547, "200 K": 0.659, "250 K": 0.742, "300 K": 0.803, "400 K": 0.881, "500 K": 0.925, "600 K": 0.951}, "notes_on_the_results": {"cautions": ["In this cell, some interpolated modes away from Γ are imaginary, and are left out."]}}, "dielectric_response": {"method": "Perturbation theory in r²SCAN+rVV10 by our DFT code, on a shifted 2×2×2 mesh, with the ions' part from the harmonic modes at Γ. One soft mode can dominate that part in a cell.", "known_error": "These weren't themselves checked against measurements. In 356 oxide cells both constants were a median 2% above those of a method in VASP, whose static constant erred by about 25% against measured oxides. That one was 1.6 to 1.8 times too high for five of nine films with much La or Zr, and only 0.4 to 0.6 of the four highest measured constants, those of Nb₂O₅, SrTa₂O₆, LaLuO₃ and a bismuth borate.", "electronic_dielectric_constant": 4.43, "static_dielectric_constant": 24.3, "mean_born_charges_e": {"Hf": 5.09, "O": -2.49, "Ta": 5.9, "Y": 3.99}}, "run_times": ["r²SCAN+rVV10 relaxation, perturbation theory with a field and Allen–Feldman sums in our DFT code (96 atoms): 662 s on 16 vCPUs (AMD EPYC)."]}